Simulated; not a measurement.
{"formula": "Pd2TaIn", "space_group": "P4/mmm", "property": "optical response and colour of a metal", "method": {"name": "r²SCAN", "program": "dft", "known_error": "In our tests on 21 metals, its reflectance near 633 nm missed the measured one by 4 percentage points in the median, but by 19 to 28 in copper, TiN and AuAl₂, and in an earlier test by 38 in VN."}, "notes": ["The spectrum is that of independent particles, without local fields or spin–orbit coupling. The free electrons' damping isn't calculated, but taken as 0.1 eV. The transitions between bands are smeared by 0.1 eV, and their lifetimes, which would smooth peaks and dips, are left out.", "A reflectance is a flat surface's at normal incidence, and the colour is that of its mirror reflection in daylight. They and ε are means over polarisations. The film is free-standing and has that mean ε, and the sunlight is AM1.5G. The sphere is far smaller than the wavelength, and a value for a range is a mean over photon energy. The dip is the lowest clear local minimum from 390 to 750 nm, and its place is only rough.", "The lowest plasmon is taken as the first energy at which ε₁ rises through zero with an ε₂ under 2, or under 5 if that zero is sharp. The strongest peak of energy loss can lie far higher. Over 8 eV ε₁ often grazes zero, so the plasmon can be many eV wide, and another zero could have counted. Its energy hasn't been tested against measurement."], "values": {"unscreened_plasma_energy_of_free_electrons_eV": 6.15, "least_unscreened_plasma_energy_over_polarisations_eV": 5.85, "polarisation_of_plasmon_and_onset": "none, as they are those of the mean ε", "lowest_plasmon_eV": 11.74, "interband_onset_eV": null, "reflectance_percent": {"450 nm": 42, "550 nm": 47, "633 nm": 54, "650 nm": 54}, "permittivity_at_633_nm": {"ε1": -3.7, "ε2": 14}, "dip_in_reflectance": {"wavelength_nm": 460, "reflectance_percent": 41}, "interband_ε2": {"0.5 eV": 62, "0.75 eV": 41, "1 eV": 19, "1.25 eV": 15, "1.5 eV": 14, "2 eV": 13, "3 eV": 13, "5 eV": 11}, "plasmonic_quality_−ε1/ε2_at_633_nm": 0.26, "colour_CIELAB": {"L*": 75, "a*": 2, "b*": 6, "C*": 7}, "sunlight_absorbed_by_an_opaque_piece_percent": 37, "daylight_through_a_10_nm_film_percent": 34, "width_of_hyperbolic_range_eV": 0.0, "absorption_of_a_small_sphere_in_water_um2_per_um3": {"400 to 700 nm": 18, "700 to 1350 nm": 6.3}, "mean_interband_ε2_from_800_to_2500_nm": 27}, "structure": {"cell": {"a": 2.941, "c": 7.741}, "sites": [["Pd", "2g", 0, 0, 0.2454], ["Ta", "1c", 0.5, 0.5, 0], ["In", "1d", 0.5, 0.5, 0.5]], "relaxed_in": "r²SCAN", "starting_structure": "a calculated one from the Alexandria database"}, "ground_state": {"method": "r²SCAN", "program": "dft", "energy_above_hull_meV_per_atom": 105, "magnetic_order": "none"}, "notes_on_the_results": {"notes": ["The free electrons' plasma energy is 6.15 eV (6.3 across c and 5.9 along c). The mean ε₁ first rises through zero at 2.45 eV, but with an ε₂ of 12 that is too damped to count as a plasmon. The lowest zero that is sharp, or has little loss, is the plasmon at 11.74 eV.", "Up to 8 eV, the mean ε₂ of the transitions between bands has local peaks of 14 at 3.5 eV and 9.6 at 6.3 eV. It is already over 1 at 0.3 eV, the lowest energy that is looked at, so no onset is given. A clear window, in which it stays under 1 just above the plasmon, is looked for only where the plasmon lies under 5 eV.", "At 633 nm, depending on the polarisation, it reflects 51% across c and 59% along c, a contrast of 8 points.", "The absorption of a small sphere of it in water has no strong, clear peak between 0.5 and 5 eV, but rises to 46 μm² per μm³ by 5 eV. The sphere's plasmon needs ε₁ near −3.5 and a small ε₂.", "From 2.22 eV to 2.66 eV, ε₁ is negative for one polarisation and positive for another, and that is the widest of several such stretches. But to count as hyperbolic it has to be larger in size than ε₂ in both, and no such range is 0.05 eV wide. Within that stretch it comes nearest at 2.53 eV, where ε is 2.0 + 12i across c and −2.0 + 11i along c."]}, "run_times": {"this_property": ["r²SCAN single point with independent-particle optics (4 atoms, 864 k-points, 432-point k-mesh for the optics, 68 bands, k·p interpolation between the k-points): 49 s on 4 vCPUs (AMD EPYC)."]}}